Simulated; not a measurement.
{"formula": "Ru2Ge3", "space_group": "P-4c2", "property": "an insulator's quasiparticle gap, as photoemission measures it", "method": {"name": "G₀W₀, starting from the crystal as relaxed in r²SCAN", "program": "dft", "settings": {"start": "PBE"}, "as_run": ["G₀W₀ from PBE, by the DFT code, on the structure that r²SCAN relaxed in the DFT code, with the screening's full dependence on frequency and without spin–orbit coupling or phonons."], "by_quantity": ["band gap, least direct gap: G₀W₀ from PBE"], "in_general": "One step of many-body perturbation theory corrects a starting functional's band edges for screened exchange and correlation. Excitons, phonons and spin–orbit coupling, which usually lower absorption edges, are left out. Started from r²SCAN it averaged 0.1 eV above 24 simple solids' measured gaps, and started from HSE06 0.3, scattering by 0.2. Those tests extrapolated the basis, where this calculation takes the DFT code's correction for it, and their errors needn't hold where compact d or f levels form a band edge. The DFT code calculates the quasiparticle levels. Our own scripts extrapolate them in k-points, apply the DFT code's correction for the incomplete basis, interpolate the corrections onto the crystal's denser bands, and for heavy atoms may estimate spin–orbit coupling from its effect in r²SCAN.", "caveats": ["One step of GW depends on its start. From PBE it usually leaves gaps too narrow, most with shallow filled d levels, or where it more than doubles PBE's gap."]}, "notes": ["G₀W₀ from PBE, by the DFT code, on the structure that r²SCAN relaxed in the DFT code, with the screening's full dependence on frequency and without spin–orbit coupling or phonons."], "caution": "Some of these results are doubtful; see the notes after them.", "structure": {"cell": {"a": 5.736, "c": 9.278}, "sites": [["Ru", "2a", 0, 0, 0.25], ["Ru", "2d", 0.5, 0.5, 0], ["Ru", "4i", 0, 0.5, 0.1233], ["Ge", "4e", 0.3265, 0.3265, 0.25], ["Ge", "8j", 0.1517, 0.2823, 0.9143]], "relaxed_in": "r²SCAN", "starting_structure": "a calculated one from the Materials Project"}, "values": {"band_gap_by_G₀W₀_from_PBE_in_eV": 0.58, "least_direct_gap_by_G₀W₀_from_PBE_in_eV": 0.58, "excess_of_the_least_direct_gap_over_the_band_gap_by_G₀W₀_from_PBE_in_eV": 0}, "notes_on_the_results": {"notes": ["Band gap by G₀W₀: 0.58 eV, direct, at Γ. Other k-points, in another valley or along a flat band, lie so near an edge in energy that whether the gap is direct is too close to tell. Taken at face value, the conduction band is 0.02 eV higher at Z than at Γ.", "In PBE, G₀W₀'s two edge states lie 0.36 eV apart. With bare exact exchange in place of PBE's exchange and correlation they would lie 4.3 eV apart, so screening takes back 3.7 eV. The quasiparticles' weights Z are 0.78 at the top and 0.73 at the bottom.", "Convergence: 32 k-points, with the screening and the empty bands cut off at 100 eV, give an unconverged 0.99 eV between the final edge states. Extrapolating the mesh, from 18 and 32 points, changes that by 0.00 eV. The DFT code's own correction for the incomplete basis, taken from two further runs on that finer mesh, one without it and one with it and with the program's own choice of bands and screening cutoff, changes those states' separation by −0.41 eV. The numerical error is about ±0.25 eV, mostly from the basis. That error's share from the basis isn't measured for this crystal, but is taken as 40% of the correction, and at least 0.25 eV.", "The compact d levels of Ru converge very slowly with the basis in GW, so where they form a band edge, the gap rests on the DFT code's correction for that basis, and may be off by a few tenths of an eV. But its accuracy isn't established for Ru, where the error may be larger. Spin–orbit coupling changes r²SCAN's gap by under 0.02 eV."], "on_the_method": {"caveats": ["The compact d levels of Ru converge very slowly with the basis in GW, so where they form a band edge, the gap rests on the DFT code's correction for that basis, and may be off by a few tenths of an eV. But its accuracy isn't established for Ru, where the error may be larger.", "The numerical error is about ±0.25 eV, mostly from the basis. That error's share from the basis isn't measured for this crystal, but is taken as 40% of the correction, and at least 0.25 eV."], "uncertainty_of_the_calculation": {"band gap": "0.25 eV"}}}, "run_times": {"this_calculation": ["G₀W₀@PBE quasiparticle energies with their ground state, 2 runs (20 atoms, 841 bands, 100 eV screening cutoff): 7.2 min (18 k-points) and 34 min (32 k-points) on 16 vCPUs (Intel Xeon).", "G₀W₀@PBE quasiparticle energies without the basis correction, with their ground state (20 atoms, 32 k-points, 841 bands, 100 eV screening cutoff): 74 s on 16 vCPUs (Intel Xeon).", "G₀W₀@PBE quasiparticle energies with the basis correction, with their ground state (20 atoms, 32 k-points, 593 bands, 100 eV screening cutoff): 89 s on 16 vCPUs (Intel Xeon).", "r²SCAN single point with band energies, 2 runs (20 atoms, 72 k-points): 16 s (bands at 1 k-point) and 21 s (bands at 7 k-points) on 4 vCPUs (AMD EPYC).", "r²SCAN+SOC single point with band energies (20 atoms, 75 k-points, with a search for the band edges over many further k-points): 37 s on 16 vCPUs (AMD EPYC).", "Together these used 12 vCPU-hours."]}}